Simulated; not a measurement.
{"formula": "Pt3Ga7", "space_group": "Im-3m", "property": "optical response and colour of a metal", "method": {"name": "r²SCAN", "program": "dft", "known_error": "In our tests on 21 metals, its reflectance near 633 nm missed the measured one by 4 percentage points in the median, but by 19 to 28 in copper, TiN and AuAl₂, and in an earlier test by 38 in VN."}, "notes": ["The spectrum is that of independent particles, without local fields or spin–orbit coupling. The free electrons' damping isn't calculated, but taken as 0.1 eV. The transitions between bands are smeared by 0.1 eV, and their lifetimes, which would smooth peaks and dips, are left out.", "A reflectance is a flat surface's at normal incidence, and the colour is that of its mirror reflection in daylight. They and ε are means over polarisations. The film is free-standing and has that mean ε, and the sunlight is AM1.5G. The sphere is far smaller than the wavelength, and a value for a range is a mean over photon energy. The dip is the lowest clear local minimum from 390 to 750 nm, and its place is only rough.", "The lowest plasmon is taken as the first energy at which ε₁ rises through zero with an ε₂ under 2, or under 5 if that zero is sharp. The strongest peak of energy loss can lie far higher. Over 8 eV ε₁ often grazes zero, so the plasmon can be many eV wide, and another zero could have counted. Its energy hasn't been tested against measurement."], "values": {"unscreened_plasma_energy_of_free_electrons_eV": 4.98, "lowest_plasmon_eV": 14.89, "interband_onset_eV": null, "reflectance_percent": {"450 nm": 49, "550 nm": 55, "633 nm": 56, "650 nm": 56}, "permittivity_at_633_nm": {"ε1": -0.69, "ε2": 23}, "dip_in_reflectance": {"wavelength_nm": 430, "reflectance_percent": 48}, "interband_ε2": {"0.5 eV": 35, "0.75 eV": 31, "1 eV": 27, "1.25 eV": 30, "1.5 eV": 24, "2 eV": 22, "3 eV": 15, "5 eV": 8.1}, "plasmonic_quality_−ε1/ε2_at_633_nm": 0.03, "colour_CIELAB": {"L*": 79, "a*": -2, "b*": 5, "C*": 5}, "sunlight_absorbed_by_an_opaque_piece_percent": 41, "daylight_through_a_10_nm_film_percent": 21, "absorption_of_a_small_sphere_in_water_um2_per_um3": {"400 to 700 nm": 14, "700 to 1350 nm": 5.4}, "mean_interband_ε2_from_800_to_2500_nm": 29}, "structure": {"cell": {"a": 8.797}, "sites": [["Pt", "12e", 0.3412, 0, 0], ["Ga", "12d", 0.25, 0, 0.5], ["Ga", "16f", 0.1642, 0.1642, 0.1642]], "relaxed_in": "r²SCAN", "starting_structure": "a calculated one from the Materials Project"}, "ground_state": {"method": "r²SCAN", "program": "dft", "energy_above_hull_meV_per_atom": 9, "magnetic_order": "none"}, "notes_on_the_results": {"notes": ["The mean ε₁ first rises through zero at 1.71 eV, but with an ε₂ of 22 that is too damped to count as a plasmon. The lowest zero that is sharp, or has little loss, is the plasmon at 14.89 eV.", "The mean ε₂ of the transitions between bands is already over 1 at 0.3 eV, the lowest energy that is looked at, so no onset is given. A clear window, in which it stays under 1 just above the plasmon, is looked for only where the plasmon lies under 5 eV.", "The absorption of a small sphere of it in water has no strong, clear peak between 0.5 and 5 eV, but rises to 66 μm² per μm³ by 5 eV. The sphere's plasmon needs ε₁ near −3.5 and a small ε₂."]}, "run_times": {"this_property": ["r²SCAN single point with independent-particle optics (20 atoms, 6×6×6 k-mesh, 131 empty bands): 24 min on 4 vCPUs (AMD EPYC)."]}}